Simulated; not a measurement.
{"formula": "Sc5Rh4Au", "space_group": "P4/mmm", "property": "optical response and colour of a metal", "method": {"name": "r²SCAN", "program": "dft", "known_error": "In our tests on 21 metals, its reflectance near 633 nm missed the measured one by 4 percentage points in the median, but by 19 to 28 in copper, TiN and AuAl₂, and in an earlier test by 38 in VN."}, "notes": ["The spectrum is that of independent particles, without local fields or spin–orbit coupling. The free electrons' damping isn't calculated, but taken as 0.1 eV. The transitions between bands are smeared by 0.1 eV, and their lifetimes, which would smooth peaks and dips, are left out.", "A reflectance is a flat surface's at normal incidence, and the colour is that of its mirror reflection in daylight. They and ε are means over polarisations. The film is free-standing and has that mean ε, and the sunlight is AM1.5G. The sphere is far smaller than the wavelength, and a value for a range is a mean over photon energy. The dip is the lowest clear local minimum from 390 to 750 nm, and its place is only rough.", "The lowest plasmon is taken as the first energy at which ε₁ rises through zero with an ε₂ under 2, or under 5 if that zero is sharp. The strongest peak of energy loss can lie far higher. Over 8 eV ε₁ often grazes zero, so the plasmon can be many eV wide, and another zero could have counted. Its energy hasn't been tested against measurement."], "values": {"unscreened_plasma_energy_of_free_electrons_eV": 4.6, "least_unscreened_plasma_energy_over_polarisations_eV": 4.31, "polarisation_of_plasmon_and_onset": "along c", "lowest_plasmon_eV": 11.16, "interband_onset_eV": null, "reflectance_percent": {"450 nm": 29, "550 nm": 41, "633 nm": 60, "650 nm": 62}, "permittivity_at_633_nm": {"ε1": -6.0, "ε2": 8.2}, "dip_in_reflectance": {"wavelength_nm": 430, "reflectance_percent": 27}, "interband_ε2": {"0.5 eV": 84, "0.75 eV": 54, "1 eV": 32, "1.25 eV": 24, "1.5 eV": 16, "2 eV": 7.6, "3 eV": 6.2, "5 eV": 12}, "plasmonic_quality_−ε1/ε2_at_633_nm": 0.73, "colour_CIELAB": {"L*": 72, "a*": 10, "b*": 19, "C*": 21}, "sunlight_absorbed_by_an_opaque_piece_percent": 40, "daylight_through_a_10_nm_film_percent": 50, "width_of_hyperbolic_range_eV": 0.0, "absorption_of_a_small_sphere_in_water_um2_per_um3": {"400 to 700 nm": 24, "700 to 1350 nm": 5.3}, "mean_interband_ε2_from_800_to_2500_nm": 39}, "structure": {"cell": {"a": 3.199, "c": 16.74}, "sites": [["Sc", "1a", 0, 0, 0], ["Sc", "2g", 0, 0, 0.1937], ["Sc", "2g", 0, 0, 0.3885], ["Rh", "2h", 0.5, 0.5, 0.0969], ["Rh", "2h", 0.5, 0.5, 0.2921], ["Au", "1d", 0.5, 0.5, 0.5]], "relaxed_in": "r²SCAN", "starting_structure": "a calculated one from the Alexandria database"}, "ground_state": {"method": "r²SCAN", "program": "dft", "energy_above_hull_meV_per_atom": 11, "magnetic_order": "none"}, "notes_on_the_results": {"notes": ["The free electrons' plasma energy is 4.60 eV (4.3 across c and 5.1 along c). The plasmon is given for light polarised along c, where the crystal conducts best. That polarisation's ε₁ first rises through zero at 2.47 eV, but with an ε₂ of 6.0 that is too damped to count as a plasmon. The lowest zero that is sharp, or has little loss, is the plasmon at 11.16 eV.", "Up to 8 eV, the mean ε₂ of the transitions between bands has a local peak of 21 at 4.4 eV. For light polarised along c, the ε₂ of the transitions between bands is already over 1 at 0.3 eV, the lowest energy that is looked at, so no onset is given. A clear window, in which it stays under 1 just above the plasmon, is looked for only where the plasmon lies under 5 eV.", "At 633 nm, by axis, ε is −4.7 + 9.4i across c and −8.5 + 5.7i along c. Depending on the polarisation, it reflects 54% across c and 72% along c, a contrast of 17 points by the unrounded values.", "Between 0.5 and 5 eV, a small sphere of it in water absorbs with its most prominent peak at 2.16 eV, where its cross-section for each volume is 34 μm² per μm³ and ε is −3.3 + 5.0i for the polarisation that absorbs most. By 5 eV that cross-section has risen further, to 44. The sphere's plasmon needs ε₁ near −3.5 and a small ε₂.", "From 2.34 eV to 2.47 eV, ε₁ is negative for one polarisation and positive for another, and that is the widest of several such stretches. But to count as hyperbolic it has to be larger in size than ε₂ in both, and no such range is 0.05 eV wide. Within that stretch it comes nearest at 2.39 eV, where ε is 0.68 + 7.4i across c and −0.50 + 5.9i along c."]}, "run_times": {"this_property": ["r²SCAN single point with independent-particle optics (10 atoms, 392 k-points, 169 bands, k·p interpolation between the k-points): 2.2 min on 4 vCPUs (AMD EPYC)."]}}